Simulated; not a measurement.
{"material": "In₀.₂₅Al₀.₇₅N/AlN on GaN(0001)", "family": "junctions of wurtzite nitrides and oxides", "design": {"substrate": "GaN", "face": "0001", "first": "In0.25Al0.75N", "second": "AlN"}, "junction": "In₀.₂₅Al₀.₇₅N/AlN on GaN(0001)", "substrate": "GaN", "face": "0001", "method": "VASP 6.6.1, with our DFT code for larger cells. Each layer is strained to the substrate's lattice and relaxed in r²SCAN+rVV10. Its band edges are HSE06's, plus the shift that spin–orbit coupling gives the valence edge in r²SCAN. A superlattice of the two, relaxed in r²SCAN, lines them up. An alloy's conduction edge is the centre of its lowest unfolded valley. For the first layer, our DFT code then relaxed the small cell and several random ones of 256 atoms in r²SCAN+rVV10, under the same strain, and calculated their levels in HSE06. The random cells' mean edges take the place of the small cell's. They are lined up with that cell by the mean potential at their atoms. The two programs' energies are matched at the small cell's highest filled and lowest empty levels, and our DFT code's unfolded weights are scaled to match VASP's in the small cell. The superlattice, the spin–orbit shift and the structures that are shown are the small cell's.", "check_against_measurements": {"summary": "Against ten measured wurtzite junctions, all with GaN or ZnO as one side, changes in the barrier for holes were worse than predicting none. That comes from ScAlN on GaN, which missed a second-hand value (Jin et al., 2020, as quoted by Lonergan et al., 2026) by 0.79 eV. Our DFT code gives the same barrier within 0.01, and the cause is unchecked. Scandium was left out of these rules after that was seen. The other nine missed by 0.07 on average, where their measured barriers average only 0.11 and none is over 0.25, so they miss the bar too. Of four barriers for electrons, two came out at about half the measured value, and one at over twice it. Larger barriers are unchecked, and the gaps weren't scored.", "properties": {"barrier for electrons": {"bar": "missed, with only four measured junctions against the six needed, which were 0.18 eV off on barriers that average 0.33", "least_change_taken_as_resolved": "0.35 eV"}, "barrier for holes": {"bar": "missed, with an error in a change of 0.25 eV, or 0.09 without one junction with scandium, where predicting no change has 0.17 and the bar is half of that", "least_change_taken_as_resolved": "0.35 eV"}}, "failed": {"barrier for holes, counting one junction with scandium, which was then left out of the family": "an error in a change of 0.25 eV, against a bar of 0.09 and 0.17 for predicting no change"}}, "limits": "The atoms are at rest and the interfaces abrupt. Each layer is taken as coherent and uniform, whether or not it could be grown so. This method's gaps are mostly too small, by up to about 0.3 eV in cubic III–V compounds, 0.5 in cubic II–VI ones and 0.9 in ZnO, so it can close a narrow gap that is really open. On this polar face the layers' polarisation gives them fields. The barriers are the steps at the interfaces, without those. In the first layer, the small cell lines indium up in a chain, which tends to lift and split its top valence levels. That is why the edges are from larger cells. The splitting and the structures that are shown, the superlattice's too, have the chain, and aren't the random alloy's. The random cells' standard errors are only from the scatter between them, and their edges aren't known to have converged with their size. In the first layer, the highest level of some random cells is a tail state with little of Γ's weight, and their band itself lies lower. The line-up is the mean over two cuts of the alloy's cell, of which the first is shown. The check against measurements was made without the larger cells, so it doesn't test that step.", "definition": "A barrier is the step in energy that a carrier meets in passing from the first layer into the second, as the mean of the superlattice's two interfaces. For electrons it is the second layer's conduction edge less the first's, and for holes the first layer's valence edge less the second's.", "barriers_eV": {"HSE06": {"electrons": 1.341, "holes": 0.182}, "HSE06 with spin–orbit coupling": {"electrons": 1.341, "holes": 0.179}}, "alignment_as_calculated": "of type I, with both carriers in the first layer, though its smaller barrier is near enough to zero for the method's error to change the type", "fields_along_0001_in_the_superlattices_layers_MV_per_cm": [-4.9, 6.3], "first_layer": {"material": "In0.25Al0.75N", "cell": "one special quasirandom structure of 32 atoms, and 12 random cells of 256 for its edges", "unstrained_a_by_Vegards_law_A": 3.212, "mean_strain_in_plane_percent": -0.93, "strain_along_growth_axis_percent": 0.93, "mean_tensile_stress_in_plane_GPa": -3.3, "mean_bond_lengths_A": {"Al–N": 1.905, "In–N": 2.1}, "band_gap_eV": {"HSE06": 3.557, "HSE06 with spin–orbit coupling": 3.56}, "standard_errors_of_the_random_cells_mean_eV": {"valence_edge": 0.025, "conduction_edge": 0.009, "gap": 0.03}, "small_cells_HSE06_valleys_above_its_own_conduction_edge_eV": {"Γ": [0.0], "U": [1.8, 1.79, 1.79], "K": [2.21], "M": [2.65, 2.62, 2.6]}, "small_cells_r2SCAN_splitting_of_top_two_valence_bands_by_strain_and_its_low_symmetry_eV": 0.212, "small_cells_own_highest_level_above_the_valence_edge_eV": 0.071, "structure_before_relaxing": {"cell_A": [[6.364, 0.0, 0.0], [-3.182, 5.511, 0.0], [0.0, 0.0, 10.37]], "symbols": ["In", "N", "Al", "N", "Al", "N", "Al", "N", "Al", "N", "In", "N", "Al", "N", "Al", "N", "Al", "N", "Al", "N", "In", "N", "Al", "N", "Al", "N", "Al", "N", "In", "N", "Al", "N"], "positions_A": [[0.0, 1.837, 1.296], [0.0, 1.837, 3.241], [1.591, 0.919, 3.889], [1.591, 0.919, 0.648], [0.0, 1.837, 6.481], [0.0, 1.837, 8.426], [1.591, 0.919, 9.074], [1.591, 0.919, 5.833], [-1.591, 4.593, 1.296], [-1.591, 4.593, 3.241], [0.0, 3.674, 3.889], [0.0, 3.674, 0.648], [-1.591, 4.593, 6.481], [-1.591, 4.593, 8.426], [0.0, 3.674, 9.074], [0.0, 3.674, 5.833], [3.182, 1.837, 1.296], [3.182, 1.837, 3.241], [4.773, 0.919, 3.889], [4.773, 0.919, 0.648], [3.182, 1.837, 6.481], [3.182, 1.837, 8.426], [4.773, 0.919, 9.074], [4.773, 0.919, 5.833], [1.591, 4.593, 1.296], [1.591, 4.593, 3.241], [3.182, 3.674, 3.889], [3.182, 3.674, 0.648], [1.591, 4.593, 6.481], [1.591, 4.593, 8.426], [3.182, 3.674, 9.074], [3.182, 3.674, 5.833]]}, "structure_after_relaxing": {"cell_A": [[6.364, 0.0, 0.0], [-3.182, 5.511, 0.0], [0.0, 0.0, 10.408]], "symbols": ["In", "N", "Al", "N", "Al", "N", "Al", "N", "Al", "N", "In", "N", "Al", "N", "Al", "N", "Al", "N", "Al", "N", "In", "N", "Al", "N", "Al", "N", "Al", "N", "In", "N", "Al", "N"], "positions_A": [[0.014, 1.835, 1.274], [0.015, 1.711, 3.361], [1.579, 0.891, 3.894], [1.717, 0.845, 0.571], [-0.004, 1.798, 6.531], [-0.014, 1.81, 8.501], [1.592, 0.897, 9.108], [1.482, 0.834, 5.826], [-1.594, 4.614, 1.245], [-1.696, 4.683, 3.125], [-0.018, 3.708, 3.943], [-0.018, 3.819, 0.591], [-1.616, 4.593, 6.532], [-1.632, 4.587, 8.469], [-0.03, 3.68, 9.098], [-0.114, 3.601, 6.071], [3.171, 1.817, 1.283], [3.17, 1.826, 3.239], [4.784, 0.911, 3.844], [4.645, 0.863, 0.628], [3.193, 1.857, 6.5], [3.18, 1.849, 8.637], [4.755, 0.915, 9.172], [4.905, 0.982, 5.718], [1.582, 4.607, 1.238], [1.694, 4.664, 3.147], [3.198, 3.702, 3.767], [3.186, 3.665, 0.696], [1.656, 4.598, 6.568], [1.603, 4.586, 8.69], [3.189, 3.671, 9.203], [3.339, 3.761, 5.649]]}}, "second_layer": {"material": "AlN", "cell": "four atoms", "unstrained_a_by_Vegards_law_A": 3.102, "mean_strain_in_plane_percent": 2.58, "strain_along_growth_axis_percent": -1.56, "mean_tensile_stress_in_plane_GPa": 11.5, "mean_bond_lengths_A": {"Al–N": 1.913}, "band_gap_eV": {"HSE06": 5.08, "HSE06 with spin–orbit coupling": 5.08}, "HSE06_valleys_above_conduction_edge_eV": {"Γ": [0.0], "U": [1.04, 1.04, 1.04], "K": [1.26], "M": [1.55, 1.55, 1.55]}, "r2SCAN_splitting_of_top_two_valence_bands_eV": 0.531, "structure_before_relaxing": {"cell_A": [[3.182, 0.0, 0.0], [-1.591, 2.756, 0.0], [0.0, 0.0, 4.895]], "symbols": ["Al", "N", "Al", "N"], "positions_A": [[0.0, 1.837, 1.224], [0.0, 1.837, 3.059], [1.591, 0.919, 3.671], [1.591, 0.919, 0.612]]}, "structure_after_relaxing": {"cell_A": [[3.182, 0.0, 0.0], [-1.591, 2.756, 0.0], [0.0, 0.0, 4.892]], "symbols": ["Al", "N", "Al", "N"], "positions_A": [[0.0, 1.837, 1.189], [-0.0, 1.837, 3.092], [1.591, 0.919, 3.635], [1.591, 0.919, 0.646]]}}, "superlattice_before_relaxing": {"cell_A": [[6.364, 0.0, 0.0], [-3.182, 5.511, 0.0], [0.0, 0.0, 30.289]], "symbols": ["In", "N", "Al", "N", "Al", "N", "Al", "N", "Al", "N", "In", "N", "Al", "N", "Al", "N", "Al", "N", "Al", "N", "In", "N", "Al", "N", "Al", "N", "Al", "N", "In", "N", "Al", "N", "In", "N", "Al", "N", "Al", "N", "In", "N", "Al", "N", "Al", "N", "Al", "N", "Al", "N", "Al", "N", "Al", "N", "Al", "N", "Al", "N", "Al", "N", "Al", "N", "Al", "N", "Al", "N", "Al", "N", "Al", "N", "Al", "N", "Al", "N", "Al", "N", "Al", "N", "Al", "N", "Al", "N", "Al", "N", "Al", "N", "Al", "N", "Al", "N", "Al", "N", "Al", "N", "Al", "N", "Al", "N"], "positions_A": [[0.014, 1.835, 1.274], [0.015, 1.711, 3.361], [1.579, 0.891, 3.894], [1.717, 0.845, 0.571], [-0.004, 1.798, 6.531], [-0.014, 1.81, 8.501], [1.592, 0.897, 9.108], [1.482, 0.834, 5.826], [-1.594, 4.614, 1.245], [-1.696, 4.683, 3.125], [-0.018, 3.708, 3.943], [-0.018, 3.819, 0.591], [-1.616, 4.593, 6.532], [-1.632, 4.587, 8.469], [-0.03, 3.68, 9.098], [-0.114, 3.601, 6.071], [3.171, 1.817, 1.283], [3.17, 1.826, 3.239], [4.784, 0.911, 3.844], [4.645, 0.863, 0.628], [3.193, 1.857, 6.5], [3.18, 1.849, 8.637], [4.755, 0.915, 9.172], [4.905, 0.982, 5.718], [1.582, 4.607, 1.238], [1.694, 4.664, 3.147], [3.198, 3.702, 3.767], [3.186, 3.665, 0.696], [1.656, 4.598, 6.568], [1.603, 4.586, 8.69], [3.189, 3.671, 9.203], [3.339, 3.761, 5.649], [0.014, 1.835, 11.682], [0.015, 1.711, 13.769], [1.579, 0.891, 14.302], [1.717, 0.845, 10.98], [-1.594, 4.614, 11.653], [-1.696, 4.683, 13.533], [-0.018, 3.708, 14.351], [-0.018, 3.819, 10.999], [3.171, 1.817, 11.691], [3.17, 1.826, 13.647], [4.784, 0.911, 14.252], [4.645, 0.863, 11.036], [1.582, 4.607, 11.646], [1.694, 4.664, 13.555], [3.198, 3.702, 14.175], [3.186, 3.665, 11.104], [0.0, 1.837, 16.801], [0.0, 1.837, 18.704], [1.591, 0.919, 19.247], [1.591, 0.919, 16.258], [0.0, 1.837, 21.693], [0.0, 1.837, 23.596], [1.591, 0.919, 24.14], [1.591, 0.919, 21.15], [0.0, 1.837, 26.586], [0.0, 1.837, 28.489], [1.591, 0.919, 29.032], [1.591, 0.919, 26.043], [-1.591, 4.593, 16.801], [-1.591, 4.593, 18.704], [0.0, 3.674, 19.247], [0.0, 3.674, 16.258], [-1.591, 4.593, 21.693], [-1.591, 4.593, 23.596], [0.0, 3.674, 24.14], [0.0, 3.674, 21.15], [-1.591, 4.593, 26.586], [-1.591, 4.593, 28.489], [0.0, 3.674, 29.032], [0.0, 3.674, 26.043], [3.182, 1.837, 16.801], [3.182, 1.837, 18.704], [4.773, 0.919, 19.247], [4.773, 0.919, 16.258], [3.182, 1.837, 21.693], [3.182, 1.837, 23.596], [4.773, 0.919, 24.14], [4.773, 0.919, 21.15], [3.182, 1.837, 26.586], [3.182, 1.837, 28.489], [4.773, 0.919, 29.032], [4.773, 0.919, 26.043], [1.591, 4.593, 16.801], [1.591, 4.593, 18.704], [3.182, 3.674, 19.247], [3.182, 3.674, 16.258], [1.591, 4.593, 21.693], [1.591, 4.593, 23.596], [3.182, 3.674, 24.14], [3.182, 3.674, 21.15], [1.591, 4.593, 26.586], [1.591, 4.593, 28.489], [3.182, 3.674, 29.032], [3.182, 3.674, 26.043]]}, "superlattice_after_relaxing": {"cell_A": [[6.364, 0.0, 0.0], [-3.182, 5.511, 0.0], [0.0, 0.0, 30.289]], "symbols": ["In", "N", "Al", "N", "Al", "N", "Al", "N", "Al", "N", "In", "N", "Al", "N", "Al", "N", "Al", "N", "Al", "N", "In", "N", "Al", "N", "Al", "N", "Al", "N", "In", "N", "Al", "N", "In", "N", "Al", "N", "Al", "N", "In", "N", "Al", "N", "Al", "N", "Al", "N", "Al", "N", "Al", "N", "Al", "N", "Al", "N", "Al", "N", "Al", "N", "Al", "N", "Al", "N", "Al", "N", "Al", "N", "Al", "N", "Al", "N", "Al", "N", "Al", "N", "Al", "N", "Al", "N", "Al", "N", "Al", "N", "Al", "N", "Al", "N", "Al", "N", "Al", "N", "Al", "N", "Al", "N", "Al", "N"], "positions_A": [[0.018, 1.84, 1.268], [0.024, 1.72, 3.374], [1.588, 0.901, 3.896], [1.741, 0.866, 0.615], [0.003, 1.805, 6.536], [-0.014, 1.811, 8.519], [1.589, 0.897, 9.115], [1.485, 0.837, 5.842], [-1.583, 4.628, 1.252], [-1.69, 4.692, 3.144], [-0.008, 3.717, 3.94], [0.012, 3.84, 0.654], [-1.609, 4.597, 6.54], [-1.631, 4.587, 8.487], [-0.032, 3.678, 9.103], [-0.109, 3.605, 6.085], [3.188, 1.832, 1.3], [3.185, 1.838, 3.267], [4.798, 0.924, 3.859], [4.647, 0.865, 0.634], [3.196, 1.858, 6.503], [3.176, 1.847, 8.651], [4.753, 0.915, 9.169], [4.912, 0.988, 5.74], [1.604, 4.623, 1.271], [1.713, 4.678, 3.182], [3.211, 3.711, 3.785], [3.19, 3.676, 0.704], [1.657, 4.601, 6.57], [1.599, 4.585, 8.705], [3.188, 3.67, 9.199], [3.346, 3.764, 5.675], [-0.001, 1.822, 11.692], [-0.011, 1.693, 13.803], [1.59, 0.898, 14.274], [1.707, 0.84, 10.998], [-1.611, 4.606, 11.656], [-1.729, 4.674, 13.553], [-0.01, 3.717, 14.277], [-0.027, 3.81, 11.022], [3.168, 1.818, 11.673], [3.166, 1.828, 13.632], [4.75, 0.895, 14.261], [4.638, 0.86, 11.036], [1.583, 4.605, 11.626], [1.703, 4.668, 13.537], [3.168, 3.684, 14.197], [3.181, 3.661, 11.102], [-0.01, 1.797, 16.773], [-0.007, 1.808, 18.672], [1.585, 0.912, 19.24], [1.596, 0.891, 16.185], [-0.003, 1.836, 21.684], [-0.0, 1.838, 23.579], [1.588, 0.919, 24.145], [1.591, 0.916, 21.131], [0.003, 1.844, 26.614], [0.005, 1.849, 28.525], [1.625, 0.92, 29.033], [1.59, 0.923, 26.042], [-1.62, 4.585, 16.804], [-1.617, 4.589, 18.69], [-0.006, 3.661, 19.204], [-0.009, 3.666, 16.398], [-1.589, 4.587, 21.684], [-1.588, 4.593, 23.58], [0.0, 3.673, 24.144], [-0.004, 3.668, 21.111], [-1.593, 4.594, 26.593], [-1.593, 4.595, 28.484], [0.008, 3.712, 29.053], [0.003, 3.677, 26.04], [3.174, 1.828, 16.75], [3.176, 1.833, 18.657], [4.767, 0.911, 19.241], [4.748, 0.89, 16.178], [3.179, 1.831, 21.699], [3.182, 1.834, 23.59], [4.776, 0.918, 24.144], [4.766, 0.916, 21.132], [3.187, 1.849, 26.582], [3.191, 1.858, 28.467], [4.753, 0.92, 29.043], [4.78, 0.923, 26.04], [1.601, 4.586, 16.804], [1.603, 4.589, 18.69], [3.176, 3.663, 19.255], [3.172, 3.667, 16.141], [1.583, 4.587, 21.684], [1.588, 4.593, 23.58], [3.182, 3.677, 24.134], [3.178, 3.665, 21.142], [1.6, 4.595, 26.593], [1.607, 4.598, 28.484], [3.188, 3.678, 29.07], [3.185, 3.681, 26.023]]}, "run_times": ["r²SCAN+rVV10 relaxation of the 32-atom cell in our DFT code (32 atoms): 13 s on 16 vCPUs (AMD EPYC).", "HSE06 levels of the 32-atom cell in our DFT code (32 atoms): 23 s on 16 vCPUs (AMD EPYC).", "r²SCAN+rVV10 relaxation of a random cell of 256 atoms in our DFT code, 12 runs (256 atoms): 140 to 280 s each on 32 vCPUs (AMD EPYC, Intel Xeon).", "HSE06 levels of a random cell of 256 atoms in our DFT code, 12 runs (256 atoms): 11 to 18 s each on one H200."]}